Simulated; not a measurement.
{"formula": "SnO", "space_group": "P4/nmm", "property": "dilute substitutional solute", "of": {"solute": "Si"}, "method": {"name": "r²SCAN+rVV10 supercell, relaxed in a fixed cell and corrected for its strain", "program": "dft", "known_error": "In pure non-magnetic metals, plain r²SCAN missed 22 measured heats of solution by 0.13 eV on average and up to 0.5, 32 changes of volume by 0.6 Å³ and up to 3.8, with transition metals' the worst, and 18 bindings with a vacancy by 0.07 eV and up to 0.2, and all three heats at saturation were 0.3 to 0.7 eV too high; no compound was checked."}, "notes": ["One atom of Si took the place of one of Sn or O in a supercell of 64 atoms that repeats every 10.7 Å, and the atoms were relaxed in the fixed cell. Each of two unlike sites was calculated.", "No site between the atoms was calculated. Each relaxation kept its starting symmetry, so a lower form with less would have been missed. Zero-point motion and the entropy of vibrations are left out.", "The values leave out spin–orbit coupling."], "caution": "Some of these results are doubtful; see the notes after them.", "values": {"replaces": "Sn", "heat_of_solution_from_its_element_eV": 0.34, "chemical_potential_of_the_replaced_atom_for_that_heat_from_its_element_eV": 0.0, "heat_of_solution_at_saturation_eV": 3.65, "change_of_volume_Å3_per_solute_atom": -9.0, "strongest_binding_with_a_neighbouring_vacancy_eV": 1.66, "that_vacancy_is_of": "Sn"}, "structure": {"origin_choice": 2, "cell": {"a": 3.794, "c": 4.767}, "sites": [["Sn", "2c", 0.25, 0.25, 0.2403], ["O", "2a", 0.75, 0.25, 0]], "relaxed_in": "r²SCAN+rVV10", "starting_structure": "a measured one from the Crystallography Open Database"}, "ground_state": {"method": "r²SCAN+rVV10", "program": "dft", "energy_above_hull_meV_per_atom": 39, "magnetic_order": "none"}, "notes_on_the_results": {"notes": ["Its heat of solution on Sn is 0.34 eV, counted from Si (space group Fd-3m). That is for the growth of the host that favours the solute most, with a chemical potential, counted from the element at 0 K, of 0.00 eV for Sn, in equilibrium with solid SnO₂ from the Materials Project. It would be 4.50 eV on O, in the growth that favours each. At saturation the heat on Sn is 3.65 eV, with chemical potentials, counted from the elements at 0 K, of −3.30 eV for Si and 0.00 eV for Sn, in equilibrium with elemental Sn and solid SiO₂ from the Materials Project. The higher that is, the less dissolves. The host lies 39 meV per atom above its competing phases, which set the chemical potentials. Its own atoms' are on average that much higher, and one element's may be several times that, which would shift the heats.", "Relaxing moves the nearest atoms: 4 O by 0.15 Å inwards on average. By the cell's stress and the host's bulk modulus, each atom of Si would shrink the crystal by 9.0 Å³, or 53% of a mean atom's volume. For the fixed cell's strain, 0.02 eV has been taken off its energy there. No moment was put on the solute.", "Its binding energy with a vacancy of Sn at 3.79 Å is 1.66 eV, so they attract. There the Si, which is on Sn, moves 0.06 Å towards the empty site. With other neighbours it is 1.31 eV for Sn at 3.53 Å, 0.66 eV for Sn at 3.65 Å and 0.62 eV for O at 2.22 Å. Each is counted from the solute and the vacancy in cells of their own, with every cell corrected for its strain. A lone vacancy takes 1.37 eV on O and 1.63 eV on Sn, in the growth for which the heat of solution is given.", "Only the neutral solute was calculated. The host's bands only touch or overlap slightly, so the real crystal may have a gap, and a charged solute may then cost less.", "The remaining notes are on the crystal's structure and ground state.", "Only estimates put some other structures of this formula higher, so one may still be lower. They rest partly on a stored DFT result in the DFT code's r²SCAN+rVV10, and partly on structures that a learned potential relaxed, and DFT didn't.", "The ground state's bands, in r²SCAN+rVV10, touch or overlap only slightly, and that functional can close a real gap."]}, "run_times": {"this_property": ["Choice of a supercell: 3 s on 16 vCPUs (AMD EPYC).", "r²SCAN+rVV10 single point, 3 runs (4 atoms, 576 k-points): 5 s each on 4 vCPUs, summing to 15 s.", "r²SCAN+rVV10 single point, 16 runs: from 34 s (63 atoms, 16 k-points, spin-polarised) to 83 s (64 atoms, 16 k-points, spin-polarised) on 16 vCPUs (AMD EPYC), summing to 14 min.", "r²SCAN+rVV10 relaxation in a fixed cell, 16 runs (16 k-points): from 25 s (64 atoms, 4 steps) to 2.1 min (63 atoms, 15 steps) on 16 vCPUs (AMD EPYC), summing to 14 min.", "Together these used 7.6 vCPU-hours.", "Its runs, timed or not, include those on the perfect crystal, but not any shared ones behind its elements' energies and its competing phases."]}}